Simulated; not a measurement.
{"formula": "Zr3FeB7", "space_group": "Cmcm", "property": "relaxed structure and formation energy", "method": {"name": "r²SCAN", "program": "dft", "known_error": "On magnetic metals in our tests, it missed measured formation enthalpies by 0.08 eV per atom and volumes by 2% on average. Its competing phases and elements may have used any of our builds. Put on one zero, their energies agreed within 0.13 meV per atom in nine of ten, but about one magnetic run in fifty ended in another state."}, "notes": ["A learned potential took the relaxation's first steps, and DFT finished it. No distortion of lower symmetry was looked for, except any that an order of spins or orbitals brings, so the crystal may be unstable against one.", "The hull is built from a list of measured and predicted phases of these elements, in the same method. Most of those were relaxed by a learned potential and then loosely by DFT, which in a few left the potential's cell as it was.", "In our tests the cohesive energies of 22 transition metals missed by 0.4 eV per atom on average, and a compound carries its elements' errors in proportion.", "The states at the Fermi level are averaged over about 0.1 eV.", "A label such as Zr1 counts that element's sites, in the structure's order.", "The formation energy is relative to ω-Zr (lower in r²SCAN than its usual form), ferromagnetic bcc Fe and α-rhombohedral B.", "Our list of phases has no other structure of this formula, so none was compared.", "r²SCAN puts the magnetic metals Cr, Fe and Co too low in energy beside many of their compounds, so one that has been made can seem unstable, most of all where that element is among its competing phases. In our tests, the formation energies of CoSb, Co₂P, Zr₂Co, HfCo₂, FeGe, FeSi and Cr₃Si lay about 0.1 to 0.2 eV per atom above measured ones, but those of Pt's alloys with Cr or Fe (CrPt₃, FePt, FePt₃ and Fe₃Pt) lay about as far below.", "r²SCAN can give a metal moments that are too large, or that the real one lacks, and can choose the wrong order."], "structure": {"cell": {"a": 3.289, "b": 14.863, "c": 8.997}, "sites": [["Zr", "4c", 0, 0.2459, 0.25], ["Zr", "8f", 0, 0.1058, 0.5551], ["Fe", "4c", 0, 0.049, 0.25], ["B", "4c", 0, 0.4456, 0.25], ["B", "8f", 0, 0.2736, 0.5329], ["B", "8f", 0, 0.3688, 0.6519], ["B", "8f", 0, 0.4827, 0.5936]], "relaxed_in": "r²SCAN", "before_relaxation": {"source": "a calculated one from the Alexandria database", "space_group": "Cmcm", "cell": {"a": 3.278, "b": 14.916, "c": 9.031}, "sites": [["Zr", "4c", 0, 0.246, 0.25], ["Zr", "8f", 0, 0.1062, 0.555], ["Fe", "4c", 0, 0.05, 0.25], ["B", "4c", 0, 0.4462, 0.25], ["B", "8f", 0, 0.2733, 0.5329], ["B", "8f", 0, 0.3687, 0.6522], ["B", "8f", 0, 0.4826, 0.5948]]}}, "values": {"formation_energy_eV_per_atom": -0.844, "energy_above_hull_meV_per_atom": 74, "cohesive_energy_eV_per_atom": 6.76, "band_gap_eV": 0.0, "states_at_fermi_level_per_eV_per_atom": 0.27, "unenhanced_sommerfeld_coefficient_mJ_per_K2_per_mol_of_atoms": 0.65, "density_g_per_cm3": 6.12, "volume_Å3_per_atom": 10.0, "magnetic_order": "antiferromagnetic", "kind_of_order_is_decided_in_this_method": true, "net_moment_μB_per_formula_unit": 0.0, "dimensions_of_bonding": 3, "is_polar": false, "nearest_neighbours_Å": {"B–B": 1.76, "Fe–B": 2.22, "Zr–B": 2.48}, "neighbours": {"Zr1": "11 B (10 at 2.53 to 2.58 and 1 at 2.97 Å), 1 Fe at 2.93 Å and 8 Zr (4 at 3.26, 2 at 3.29 and 2 at 3.45 Å)", "Zr2": "11 B at 2.48 to 2.56 Å, 2 Fe at 2.87 and 2.89 Å and 7 Zr at 3.26 to 3.51 Å", "Fe": "10 B (4 at 2.22, 4 at 2.23 and 2 at 2.25 Å) and 5 Zr (2 at 2.87, 2 at 2.89 and 1 at 2.93 Å)", "B1": "2 B at 1.77 Å (106° apart), 2 Fe at 2.25 Å and 5 Zr (4 at 2.52 and 1 at 2.97 Å)", "B2": "3 B (1 at 1.77 and 2 at 1.88 Å) and 6 Zr at 2.50 to 2.58 Å", "B3 and B4": "3 B at 1.76 to 1.77 Å, 2 Fe at 2.22 to 2.23 Å and 4 Zr at 2.48 to 2.53 Å"}, "shortest_distances_of_other_pairs_Å": {"Fe–Fe": 3.29}, "lowest_mixture_of_other_formulas": [{"formula": "ZrB2", "space_group": "P6/mmm", "share_of_atoms": 0.818, "formation_energy_eV_per_atom": -1.063, "structure_is_from": "the Materials Project"}, {"formula": "FeB", "space_group": "Cmcm", "share_of_atoms": 0.182, "formation_energy_eV_per_atom": -0.265, "structure_is_from": "the Materials Project"}], "energy_above_that_mixture_meV_per_atom": 74}, "run_times": {"relaxation_and_ground_state": ["The learned potential PET-OMat, first guess at the structure, which DFT may not use (22 atoms): 11 s on 4 vCPUs (Intel Xeon).", "r²SCAN single point (22 atoms, 40 k-points, spin-polarised): 25 s on 4 vCPUs (AMD EPYC).", "r²SCAN single point, 23 runs: from 7 s (22 atoms, 240 k-points, light settings) to 7.5 min (88 atoms, 72 k-points, spin-polarised, light settings) on 16 vCPUs (AMD EPYC), summing to 20 min.", "r²SCAN relaxation, 4 runs (spin-polarised): from 29 s (22 atoms, 192 k-points, 7 steps) to 59 s (44 atoms, 80 k-points, 7 steps) on 16 vCPUs (AMD EPYC), summing to 3.0 min.", "r²SCAN single point, 3 runs (spin-polarised, light settings): from 80 s (44 atoms, 120 k-points) to 3.6 min (22 atoms, 240 k-points) on 16 vCPUs (AMD EPYC), summing to 8.2 min.", "r²SCAN single point with band energies (44 atoms, 224 k-points, bands at 148 k-points, spin-polarised): 2.5 min on 16 vCPUs (AMD EPYC).", "Together these used 8.9 vCPU-hours."]}}